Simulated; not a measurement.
{"formula": "Ca3Sn5", "space_group": "Cmcm", "property": "relaxed structure and formation energy", "method": {"name": "r²SCAN", "program": "dft", "known_error": "On alloys and other crystals with few anions or none in our tests, it missed measured formation enthalpies by 0.05 eV per atom and volumes by 1.5% on average. Its competing phases and elements may have used any of our builds. Put on one zero, their energies agreed within 0.13 meV per atom in nine of ten, but about one magnetic run in fifty ended in another state."}, "notes": ["A learned potential took the relaxation's first steps, and DFT finished it. No distortion of lower symmetry was looked for, except any that an order of spins or orbitals brings, so the crystal may be unstable against one.", "The values with spin–orbit coupling rest on a further run, with no atom moved. All the others leave it out.", "The hull is built from a list of measured and predicted phases of these elements, in the same method. Most of those were relaxed by a learned potential and then loosely by DFT, which in a few left the potential's cell as it was.", "The states at the Fermi level are averaged over about 0.1 eV.", "A label such as Ca1 counts that element's sites, in the structure's order.", "The formation energy is relative to fcc Ca and grey Sn.", "Our list of phases has no other structure of this formula, so none was compared.", "r²SCAN puts grey tin, the reference for Sn, about 0.1 eV per atom too far below white tin, the metal (against the real difference in Mehl et al., arXiv:2010.07168). So a metal's formation energy can be about 0.1 eV too high for each Sn atom, as our fit to measured intermetallics also finds, with a wide scatter. That changes its energy above the hull only where elemental Sn is a competing phase."], "structure": {"cell": {"a": 10.346, "b": 8.316, "c": 10.529}, "sites": [["Ca", "4c", 0, 0.1408, 0.25], ["Ca", "8e", 0.2976, 0, 0], ["Sn", "4c", 0, 0.5327, 0.25], ["Sn", "8f", 0, 0.1892, 0.5482], ["Sn", "8g", 0.2071, 0.7897, 0.25]], "relaxed_in": "r²SCAN", "before_relaxation": {"source": "a calculated one from the Alexandria database", "space_group": "Cmcm", "cell": {"a": 10.336, "b": 8.307, "c": 10.587}, "sites": [["Ca", "4c", 0, 0.1276, 0.25], ["Ca", "8e", 0.2935, 0, 0], ["Sn", "4c", 0, 0.5224, 0.25], ["Sn", "8f", 0, 0.1947, 0.5467], ["Sn", "8g", 0.2112, 0.7851, 0.25]]}}, "values": {"formation_energy_eV_per_atom": -0.551, "energy_above_hull_meV_per_atom": 47, "cohesive_energy_eV_per_atom": 3.37, "band_gap_eV": 0.0, "states_at_fermi_level_per_eV_per_atom": 0.36, "unenhanced_sommerfeld_coefficient_mJ_per_K2_per_mol_of_atoms": 0.85, "density_g_per_cm3": 5.23, "volume_Å3_per_atom": 28.31, "magnetic_order": "none", "formation_energy_with_spin_orbit_eV_per_atom": -0.552, "band_gap_with_spin_orbit_eV": 0.0, "states_at_fermi_level_with_spin_orbit_per_eV_per_atom": 0.37, "dimensions_of_bonding": 3, "is_polar": false, "nearest_neighbours_Å": {"Sn–Sn": 3.02, "Ca–Sn": 3.17}, "neighbours": {"Ca1": "9 Sn at 3.17 to 3.62 Å", "Ca2": "10 Sn at 3.30 to 3.57 Å", "Sn1": "6 Sn (2 at 3.03, 2 at 3.14 and 2 at 3.64 Å) and 5 Ca (1 at 3.26 and 4 at 3.37 Å)", "Sn2": "4 Sn (2 at 3.02, 1 at 3.14 and 1 at 3.31 Å) and 6 Ca at 3.17 to 3.50 Å", "Sn3": "4 Sn (2 at 3.02, 1 at 3.03 and 1 at 3.64 Å) and 6 Ca at 3.27 to 3.62 Å"}, "lowest_mixture_of_other_formulas": [{"formula": "CaSn2", "space_group": "R-3m", "share_of_atoms": 0.75, "formation_energy_eV_per_atom": -0.548, "structure_is_by_analogy": true}, {"formula": "CaSn", "space_group": "Cmcm", "share_of_atoms": 0.25, "formation_energy_eV_per_atom": -0.75, "structure_is_from": "the Materials Project"}], "energy_above_that_mixture_meV_per_atom": 47}, "notes_on_the_results": {"notes": ["The relaxed crystal is itself among the listed phases, one built by analogy with a form of Eu₃Sn₅.", "No moments survive from a start with parallel spins."]}, "run_times": {"relaxation_and_ground_state": ["The learned potential PET-MAD, first guess at the structure, which DFT may not use (16 atoms): 11 s on 4 vCPUs (AMD EPYC).", "r²SCAN single point, 2 runs (16 atoms): 20 s (96 k-points, light settings) and 30 s (32 k-points, spin-polarised) on 4 vCPUs (AMD EPYC).", "r²SCAN single point, 2 runs (16 atoms): 12 s (96 k-points, spin-polarised, light settings) and 13 s (192 k-points) on 16 vCPUs (AMD EPYC).", "r²SCAN relaxation (16 atoms, 96 k-points, 6 steps): 22 s on 16 vCPUs (AMD EPYC).", "r²SCAN single point with band energies (16 atoms, 108 k-points, bands at 109 k-points): 27 s on 16 vCPUs (AMD EPYC).", "r²SCAN single point with density of states (16 atoms, 63 k-points, 504-point k-mesh for the density of states): 22 s on 16 vCPUs (AMD EPYC).", "r²SCAN+SOC single point with density of states (16 atoms, 63 k-points, 504-point k-mesh for the density of states): 82 s on 16 vCPUs (AMD EPYC).", "Together these used 52 vCPU-minutes."]}}